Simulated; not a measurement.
{"formula": "Nb2W3B2", "space_group": "C2/m", "property": "orbital make-up of the electronic states", "method": {"name": "r²SCAN, with Löwdin's projections of the states", "program": "our DFT code", "known_error": "In our tests on 61 crystals, our DFT code and VASP agreed within 0.05 eV on a centre and 1 point on a share nine times in ten, but another choice of orbitals often changes a share by 10 to 60% of itself, and typically moves a centre by 0.1 eV, or by 0.3 for an early metal's d and 0.7 for a metal's p."}, "notes": ["Our DFT code projects the states on free atoms' orbitals, made orthogonal by Löwdin's method, and our own script averages over energy, so counts and shares are approximate.", "A shell's centre is the mean energy of the middle 80% of its filled states, over all its element's atoms, and its marks are the means around their 10% and 90% points. Its count includes its share of the bonds, so a formally empty shell has one too.", "Energies are from the Fermi level, and states are counted down to −17 eV. A shell may have gaps between its marks, so its centre is a mean and needn't be a level. Weight in a distant band can pull a mark far out, and the centre too.", "Densities of states are of both spins, and are converged to about 5%, except beside narrow peaks and in dips. Those at the Fermi level are averaged over about 0.1 eV, so beside a steep edge they take in its tail.", "The rest of the states lies in shells that aren't named, such as most elements' outer s, or in no orbital, as between the atoms. Most metals' empty p shells aren't projected on, so their neighbours' counts and shares take in part of that weight.", "These states are calculated without spin–orbit coupling, which would split W 5d."], "structure": {"cell": {"a": 9.585, "b": 3.217, "c": 6.194, "beta": 97.13}, "sites": [["Nb", "4i", 0.3703, 0, 0.6381], ["W", "2a", 0, 0, 0], ["W", "4i", 0.3182, 0, 0.1604], ["B", "4i", 0.0598, 0, 0.6254]], "relaxed_in": "r²SCAN", "starting_structure": "a calculated one from the Alexandria database"}, "values": {"filled_shells": {"Nb 4d": {"electrons_per_atom": 4.1, "centre_eV": -2.79, "lower_mark_eV": -6.3, "upper_mark_eV": -0.8}, "W 5d": {"electrons_per_atom": 4.9, "centre_eV": -3.06, "lower_mark_eV": -5.5, "upper_mark_eV": -1.0}, "B 2p": {"electrons_per_atom": 2.6, "centre_eV": -4.2, "lower_mark_eV": -7.4, "upper_mark_eV": -1.7}}, "states_at_the_fermi_level_per_eV_per_atom": 0.34, "mean_states_per_eV_per_atom_in_ranges_from_the_fermi_level": {"−1.5 to 0 eV": 0.52, "−0.3 to 0 eV": 0.34, "0 to 0.3 eV": 0.32, "0 to 1.5 eV": 0.48}, "shares_at_the_fermi_level_percent": {"W 5d": 47, "Nb 4d": 39, "B 2p": 5, "the rest": 8}, "states_at_the_fermi_level_per_eV_per_atom_of_its_element": {"Nb 4d": 0.47, "W 5d": 0.38, "B 2p": 0.057}}, "ground_state": {"method": "r²SCAN", "program": "our DFT code", "energy_above_hull_meV_per_atom": 106, "magnetic_order": "none"}, "notes_on_the_results": {"notes": ["Within 1.5 eV of the Fermi level the density of states, per eV and atom and averaged over about 0.1 eV, is highest (0.76) at −1.45 eV. Within 1.5 eV of the Fermi level it is lowest (0.30) at −0.40 eV."]}, "run_times": {"this_property": ["Our DFT code, r²SCAN single point with density of states (7 atoms, 864 k-points, 5,324-point k-mesh for the density of states): 21 s on 16 vCPUs (AMD EPYC)."]}}